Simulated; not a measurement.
{"formula": "KCa2Cd2Sb3", "space_group": "Pnma", "property": "Bader charges", "method": {"name": "r²SCAN+rVV10, with Bader's analysis of the density", "program": "our DFT code", "known_error": "In our tests on over 100 crystals, our DFT code's and VASP's mean charges of an element differed by 0.01 e in the median, and by about 0.3 e at most, in perchlorates, where our DFT code's match a calculation with all the electrons."}, "notes": ["Sites are numbered by element in the order of the structure's list, and are given only where an element's atoms differ by 0.05 e or more.", "A Bader charge is not an oxidation state: in a salt it's usually smaller, and in an alloy it also counts how the atoms share the space.", "Our own script averages the atoms' charges, and gives any maximum of the density on a bond between two like atoms of a non-metal or metalloid to those atoms.", "The values leave out spin–orbit coupling.", "The remaining notes are on the crystal's structure and ground state.", "The ground state's band edges weren't searched for again with spin–orbit coupling, so its gap with that may be too wide. The ground state's two gaps alone don't show whether spin–orbit coupling has inverted the bands.", "With spin–orbit coupling a gap in r²SCAN+rVV10 is usually too narrow, unless the bands are inverted, so it needn't be nearer the real one than the gap without."], "caution": "The crystal's structure or ground state is in some doubt; see the notes after the results.", "structure": {"cell": {"a": 12.309, "b": 4.757, "c": 15.928}, "sites": [["K", "4c", 0.0885, 0.25, 0.0402], ["Ca", "4c", 0.143, 0.25, 0.7767], ["Ca", "4c", 0.3987, 0.25, 0.9223], ["Cd", "4c", 0.1236, 0.25, 0.2798], ["Cd", "4c", 0.2027, 0.25, 0.5729], ["Sb", "4c", 0.2909, 0.25, 0.4072], ["Sb", "4c", 0.3873, 0.25, 0.6888], ["Sb", "4c", 0.418, 0.25, 0.1233]], "relaxed_in": "r²SCAN+rVV10", "starting_structure": "a calculated one from the Materials Project"}, "values": {"mean_charges_e": {"K": 0.75, "Ca": 1.43, "Cd": 0.14, "Sb": -1.29}, "charges_of_unlike_sites_e": {"Sb1": -1.43, "Sb2": -1.12, "Sb3": -1.33}, "mean_basin_volumes_Å3": {"K": 21.1, "Ca": 15.6, "Cd": 24.1, "Sb": 44.2}}, "ground_state": {"method": "r²SCAN+rVV10", "program": "our DFT code", "energy_above_hull_meV_per_atom": 0, "magnetic_order": "none"}, "notes_on_the_results": {"notes": ["The remaining notes are on the crystal's structure and ground state.", "In r²SCAN+rVV10, a gap as narrow as this crystal's is often half the real one, or less."]}, "run_times": {"this_property": ["Our DFT code, r²SCAN+rVV10 single point with Bader charges (32 atoms, 48 k-points): 43 s on 16 vCPUs (AMD EPYC)."]}}